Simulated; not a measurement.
{"material": "amorphous SiO₂/largely crystalline HfO₂ with an oxide layer of 50% B and 50% Sc, at 10.9×10¹⁴ cations/cm²", "family": "thinner and thicker dipole layers between amorphous silica and largely crystalline hafnia", "design": {"dopant": "Sc", "codopant": "B", "share": 50, "cations": 12}, "added_cations_1e14_per_cm2": {"B": 5.44, "Sc": 5.44}, "method": "Learned potentials made this structure. NEP89 quenched the two films, and PET-MAD relaxed them, and then, with every mass set to 25 u, melted the middle of the stack at 5000 K, held it at 3200 K for 4.5 ps, cooled it to 1400 K in 9 ps and then to 100 K, and relaxed it. r²SCAN at 500 eV (PAW, Γ point, dipole correction) then relaxed it for up to 12 steps, towards 0.12 eV/Å. Atoms tagged 0 stayed where the potentials put them, and those tagged 2 moved as one body. The undoped stacks' and crystalline oxides' values were calculated beforehand in the DFT code, with the same PAW files. A threshold shift is the vacuum step of a blank, which is the same stack with a layer of HfO₂, less this stack's. The blank's layer has as many cations as this one. What HSE06 adds to the blank is taken from a blank with eight. No cell was tested for whether bonds still join the silica to the hafnia.", "check_against_measurements": "At this dose the method failed its check. With La, Al and Y, mean shifts from the blank were 0.37 V off, where predicting no shift gives 0.29, though the three came out in the measured order. From the stack with no layer, which wasn't the check's zero, they were 0.20 V off. The measured values were interpolated or scaled from other doses, and the other elements and quantities are unchecked at this one. No measured shift was compared for B. Measured with Sc alone, in other stacks: −0.05 V for a whole film of its oxide, with fixed charge taken out (Adachi et al., ECS Transactions 11(4), 157, 2007).", "limits": "There is no silicon channel, gate metal or fixed charge, and the layer was put at the interface by hand. The potentials have no explicit long-range electrostatics. PET-MAD's energies favour large dipoles more than r²SCAN's do, so it probably exaggerates differences between layers. The slab's free faces can set its gap. The melt's height is fixed by an assumed volume for each oxide, which the added thickness mostly repeats.", "note": "This is one small glass. Its step scatters from glass to glass by 0.6 to 1.2 V, depending on the layer, so only the mean of many is a prediction. A state's shares are as the DFT code divides it among the atoms, and another division would give other shares.", "zero_of_the_shifts": "The blank only adds HfO₂ to HfO₂, which should shift nothing, yet its vacuum step lies 0.41 ± 0.05 V from that of the stack with no layer, for an unknown cause. So the zero of these shifts is unsure by about that much, and those from the blank were mostly more negative than the measured ones. This layer's mean shift is negative from the blank and positive from the stack with no layer, so the calculation doesn't show which way it moves a threshold.", "threshold_shift_of_all_cells_V": {"mean": -0.246, "standard_error": 0.081, "cells": 127, "mean_from_the_stack_with_no_layer": 0.161}, "r2SCAN": {"vacuum_step_hafnia_less_silica_eV": -0.594, "slab_gap_eV": 4.297, "highest_filled_state_shares": {"O": 0.95, "Si": 0.0, "Hf": 0.05, "B": 0.0, "Sc": 0.0}, "lowest_empty_state_shares": {"O": 0.37, "Si": 0.0, "Hf": 0.43, "B": 0.01, "Sc": 0.19}, "threshold_shift_V": -0.805, "largest_force_left_eV_per_angstrom": 0.108, "dopants": {"B": {"effective_coordination_number": 3.08, "oxygen_bond_angstrom": 1.384, "share_of_its_oxygens_on_Si": 0.12, "share_of_its_oxygens_on_Hf": 0.41}, "Sc": {"effective_coordination_number": 4.86, "oxygen_bond_angstrom": 2.062, "share_of_its_oxygens_on_Si": 0.25, "share_of_its_oxygens_on_Hf": 0.5}}, "Si_O_Si_bridges": 45, "oxygens_on_one_Si": 6, "O_O_bonds": 0}, "structure_from_the_learned_potentials": {"cell_angstrom": [10.5, 10.5, 30.0], "elements": "O Si O O O Si Si Si Si O O Si O O Si O O Si O O O Si O O O O O Si Si Si O O O O O Si O Si O Si O O O Si Si O O O Si Si O O Si O Si O O O O O O Si O O Si O O O O O O Si Hf O O Hf O Hf O Hf O O Hf O Hf O O O O O Hf Hf Hf O O Hf O O O Hf O Hf O Hf O O O O Hf Hf Hf Hf O Hf O O O Hf O O O O O Hf O Hf O O O O Hf O O O O Hf O O O O O Hf O O B O B O O B O Sc Sc B B O O O O Sc O O O Sc O B O O O Sc O O O Sc", "tags": "000101101000011110101101111000110100010111000001100111101000011001010111222211211122221111112221221122221111221112222112212122111112211121222211111111111111111111111111111111", "positions_angstrom": [[9.705, 2.914, 5.431], [5.353, 4.503, 6.842], [2.316, 9.972, 5.956], [6.152, 3.662, 10.771], [0.91, 6.389, 7.771], [9.244, 7.646, 12.105], [4.878, 2.744, 11.207], [0.956, 6.766, 6.172], [1.702, 7.135, 11.712], [6.154, 0.969, 8.037], [7.594, 1.298, 5.869], [10.492, 2.656, 8.581], [0.578, 3.699, 7.486], [7.301, 8.688, 10.103], [4.835, 9.25, 13.546], [1.445, 7.254, 10.123], [2.053, 10.275, 10.557], [9.18, 1.547, 6.207], [5.159, 9.955, 10.155], [6.654, 5.392, 6.462], [1.007, 3.419, 11.784], [2.402, 9.838, 12.106], [1.204, 1.643, 8.959], [6.773, 9.258, 17.064], [9.118, 9.318, 12.229], [4.279, 7.866, 14.251], [8.501, 7.176, 13.413], [7.882, 5.614, 7.468], [3.874, 9.891, 6.492], [2.011, 6.292, 8.957], [0.324, 7.502, 12.501], [6.42, 6.21, 10.142], [5.508, 2.968, 6.325], [2.201, 5.69, 12.155], [10.183, 0.298, 5.858], [0.75, 9.684, 6.421], [4.953, 0.424, 5.79], [7.646, 7.195, 9.732], [9.308, 1.839, 7.806], [2.198, 4.346, 11.248], [9.942, 10.445, 10.048], [3.598, 3.648, 11.494], [0.666, 5.363, 5.349], [6.073, 1.426, 6.472], [3.725, 6.947, 6.654], [9.153, 5.271, 6.623], [5.13, 4.514, 8.463], [2.114, 4.827, 9.674], [9.91, 3.116, 11.639], [10.303, 4.247, 6.164], [4.221, 5.457, 6.197], [9.791, 3.193, 9.976], [0.934, 0.095, 9.408], [7.45, 0.451, 11.138], [6.316, 4.689, 9.565], [3.804, 10.355, 8.056], [9.614, 1.537, 12.092], [2.442, 7.147, 5.718], [4.506, 8.368, 6.417], [0.769, 9.697, 8.054], [0.193, 8.203, 5.955], [6.45, 9.671, 11.038], [4.987, 6.892, 16.292], [7.91, 7.113, 8.118], [4.909, 0.551, 9.006], [2.776, 8.248, 12.052], [7.689, 4.542, 8.689], [4.496, 1.831, 9.919], [3.37, 6.848, 8.251], [3.778, 10.29, 12.866], [8.946, 6.922, 10.694], [9.049, 0.23, 11.348], [0.967, 6.554, 24.212], [0.959, 2.552, 22.644], [0.967, 5.077, 22.829], [4.465, 1.3, 24.225], [9.827, 8.932, 21.051], [1.381, 9.189, 16.988], [2.717, 5.404, 24.645], [0.962, 2.843, 20.43], [6.25, 3.894, 20.981], [0.822, 8.702, 18.89], [6.215, 3.964, 23.118], [6.217, 0.152, 24.651], [0.964, 1.297, 24.224], [7.963, 10.331, 22.83], [8.126, 8.767, 19.044], [2.82, 3.616, 20.883], [2.719, 8.922, 21.046], [2.041, 5.12, 17.232], [3.816, 1.73, 16.569], [6.418, 10.306, 19.097], [7.966, 6.553, 24.215], [4.462, 7.801, 22.637], [0.965, 10.332, 22.823], [7.109, 4.88, 17.494], [2.714, 2.594, 24.599], [7.96, 2.554, 22.639], [0.705, 1.011, 19.891], [7.805, 7.476, 20.542], [6.218, 7.843, 24.592], [7.964, 1.302, 24.223], [4.466, 10.328, 22.836], [2.715, 3.962, 23.123], [9.62, 3.504, 20.966], [5.791, 1.592, 19.926], [4.821, 8.942, 18.813], [2.903, 7.913, 17.198], [6.215, 9.215, 23.12], [9.714, 9.218, 23.109], [9.837, 10.175, 19.503], [4.592, 3.263, 19.868], [0.085, 2.556, 14.609], [4.466, 6.548, 24.22], [2.709, 7.846, 24.59], [9.708, 2.598, 24.601], [7.961, 7.803, 22.63], [1.248, 7.648, 20.512], [2.951, 6.664, 19.778], [9.716, 5.408, 24.643], [4.464, 5.077, 22.829], [0.82, 3.718, 18.7], [9.716, 7.849, 24.58], [4.497, 7.886, 20.52], [4.462, 2.55, 22.64], [2.714, 9.214, 23.115], [7.806, 6.554, 16.314], [10.398, 5.772, 18.051], [9.958, 6.441, 20.333], [6.28, 9.162, 20.932], [4.647, 8.994, 16.756], [9.716, 0.154, 24.64], [6.216, 5.402, 24.643], [8.193, 6.053, 18.93], [6.042, 6.649, 20.439], [7.758, 2.705, 20.395], [2.711, 0.152, 24.644], [5.732, 5.957, 14.218], [7.965, 5.081, 22.827], [0.968, 7.803, 22.626], [6.212, 2.594, 24.594], [9.713, 3.966, 23.124], [8.194, 0.8, 19.734], [2.143, 2.077, 15.623], [0.955, 4.836, 17.969], [0.405, 0.404, 15.594], [5.006, 6.842, 14.89], [1.181, 10.143, 13.074], [8.684, 1.426, 16.246], [9.488, 0.286, 16.182], [7.105, 1.547, 13.974], [8.687, 2.75, 14.475], [6.874, 0.53, 15.802], [0.913, 1.741, 15.233], [9.56, 5.985, 19.103], [5.213, 4.738, 18.296], [7.799, 3.436, 18.57], [3.072, 10.324, 16.618], [5.398, 9.899, 14.92], [10.345, 9.221, 14.144], [5.473, 0.676, 17.373], [5.247, 2.08, 12.618], [7.659, 4.079, 15.643], [3.579, 6.08, 17.772], [6.03, 9.031, 12.46], [5.797, 1.976, 13.863], [8.731, 9.767, 15.343], [8.966, 3.921, 12.683], [0.346, 8.156, 15.722], [7.637, 5.76, 14.471], [9.824, 10.071, 17.441], [5.152, 2.152, 15.068], [3.602, 2.535, 18.325], [8.488, 8.308, 16.901]]}, "structure_after_r2SCAN": {"cell_angstrom": [10.5, 10.5, 30.0], "elements": "O Si O O O Si Si Si Si O O Si O O Si O O Si O O O Si O O O O O Si Si Si O O O O O Si O Si O Si O O O Si Si O O O Si Si O O Si O Si O O O O O O Si O O Si O O O O O O Si Hf O O Hf O Hf O Hf O O Hf O Hf O O O O O Hf Hf Hf O O Hf O O O Hf O Hf O Hf O O O O Hf Hf Hf Hf O Hf O O O Hf O O O O O Hf O Hf O O O O Hf O O O O Hf O O O O O Hf O O B O B O O B O Sc Sc B B O O O O Sc O O O Sc O B O O O Sc O O O Sc", "tags": "000101101000011110101101111000110100010111000001100111101000011001010111222211211122221111112221221122221111221112222112212122111112211121222211111111111111111111111111111111", "positions_angstrom": [[9.705, 2.914, 5.431], [5.353, 4.503, 6.842], [2.316, 9.972, 5.956], [6.206, 3.669, 10.745], [0.91, 6.389, 7.771], [9.282, 7.728, 12.096], [4.948, 2.746, 11.203], [0.956, 6.766, 6.172], [1.744, 7.143, 11.683], [6.154, 0.969, 8.037], [7.594, 1.298, 5.869], [10.492, 2.656, 8.581], [0.578, 3.699, 7.486], [7.41, 8.771, 9.922], [5.1, 9.196, 13.397], [1.445, 7.262, 10.106], [2.26, 10.217, 10.389], [9.18, 1.547, 6.207], [5.22, 9.947, 10.124], [6.654, 5.392, 6.462], [1.105, 3.369, 11.703], [2.621, 9.826, 11.949], [1.204, 1.643, 8.959], [7.197, 9.168, 16.808], [9.185, 9.397, 12.219], [4.609, 7.797, 14.097], [8.597, 7.251, 13.418], [7.882, 5.614, 7.468], [3.874, 9.891, 6.492], [2.011, 6.292, 8.957], [0.385, 7.601, 12.441], [6.439, 6.248, 10.132], [5.508, 2.968, 6.325], [2.183, 5.686, 12.141], [10.183, 0.298, 5.858], [0.75, 9.684, 6.421], [4.953, 0.424, 5.79], [7.672, 7.23, 9.717], [9.308, 1.839, 7.806], [2.277, 4.347, 11.234], [10.078, 10.484, 10.11], [3.693, 3.689, 11.504], [0.666, 5.363, 5.349], [6.073, 1.426, 6.472], [3.725, 6.947, 6.654], [9.153, 5.271, 6.623], [5.13, 4.514, 8.463], [2.164, 4.833, 9.665], [9.999, 3.176, 11.611], [10.303, 4.247, 6.164], [4.221, 5.457, 6.197], [9.807, 3.232, 9.964], [1.026, 0.088, 9.389], [7.547, 0.512, 11.026], [6.321, 4.72, 9.559], [3.804, 10.355, 8.056], [9.642, 1.623, 12.12], [2.442, 7.147, 5.718], [4.506, 8.368, 6.417], [0.769, 9.697, 8.054], [0.193, 8.203, 5.955], [6.582, 9.711, 10.907], [5.438, 6.818, 16.082], [7.91, 7.113, 8.118], [4.909, 0.551, 9.006], [2.866, 8.21, 12.004], [7.689, 4.542, 8.689], [4.508, 1.824, 9.933], [3.37, 6.848, 8.251], [4.018, 10.203, 12.71], [8.951, 6.975, 10.709], [9.124, 0.3, 11.348], [1.573, 6.409, 23.913], [1.564, 2.406, 22.345], [1.573, 4.932, 22.529], [5.071, 1.155, 23.926], [10.38, 8.749, 20.754], [1.799, 9.077, 16.719], [3.322, 5.258, 24.345], [1.552, 2.694, 20.117], [6.86, 3.753, 20.702], [1.322, 8.594, 18.606], [6.82, 3.818, 22.819], [6.823, 0.006, 24.352], [1.569, 1.151, 23.925], [8.569, 10.185, 22.531], [8.664, 8.579, 18.727], [3.363, 3.54, 20.652], [3.315, 8.777, 20.75], [2.603, 4.892, 16.906], [4.146, 1.659, 16.476], [6.903, 10.174, 18.864], [8.571, 6.407, 23.916], [5.067, 7.655, 22.338], [1.571, 10.187, 22.524], [7.559, 4.767, 17.323], [3.32, 2.448, 24.3], [8.566, 2.408, 22.34], [1.199, 0.856, 19.645], [8.415, 7.307, 20.239], [6.823, 7.698, 24.293], [8.57, 1.156, 23.924], [5.072, 10.183, 22.536], [3.321, 3.816, 22.824], [10.218, 3.355, 20.656], [6.324, 1.434, 19.695], [5.294, 8.802, 18.563], [3.299, 7.788, 16.898], [6.82, 9.07, 22.821], [10.32, 9.072, 22.81], [10.338, 10.031, 19.234], [5.136, 3.112, 19.705], [0.438, 2.625, 14.5], [5.071, 6.402, 23.92], [3.314, 7.7, 24.29], [10.313, 2.452, 24.302], [8.566, 7.658, 22.331], [1.814, 7.54, 20.221], [3.502, 6.532, 19.471], [10.322, 5.263, 24.343], [5.07, 4.931, 22.53], [1.352, 3.489, 18.354], [10.321, 7.703, 24.28], [5.074, 7.703, 20.245], [5.067, 2.404, 22.34], [3.319, 9.069, 22.816], [8.214, 6.412, 16.111], [10.944, 5.542, 17.701], [10.625, 6.253, 19.997], [6.837, 9.008, 20.642], [5.042, 8.918, 16.553], [10.322, 0.008, 24.341], [6.821, 5.256, 24.344], [8.795, 5.868, 18.687], [6.641, 6.501, 20.095], [8.352, 2.552, 20.112], [3.316, 0.006, 24.344], [6.03, 5.849, 13.979], [8.57, 4.935, 22.528], [1.573, 7.657, 22.327], [6.818, 2.449, 24.294], [10.319, 3.82, 22.824], [8.699, 0.642, 19.444], [2.471, 2.054, 15.55], [1.493, 4.608, 17.621], [0.742, 0.407, 15.355], [5.367, 6.753, 14.689], [1.398, 10.292, 12.835], [9.038, 1.376, 16.091], [9.867, 0.25, 15.987], [7.339, 1.566, 13.84], [9.011, 2.659, 14.384], [7.233, 0.448, 15.625], [1.251, 1.764, 15.094], [10.166, 5.793, 18.789], [5.659, 4.561, 18.089], [8.327, 3.3, 18.308], [3.448, 10.245, 16.43], [5.702, 9.891, 14.721], [10.662, 9.285, 13.955], [5.845, 0.549, 17.166], [5.388, 2.05, 12.569], [7.951, 3.951, 15.489], [4.051, 5.946, 17.503], [6.272, 8.965, 12.298], [6.025, 1.986, 13.785], [9.077, 9.773, 15.125], [9.128, 4.044, 12.672], [0.673, 8.114, 15.456], [7.944, 5.583, 14.253], [10.246, 9.997, 17.192], [5.418, 2.202, 14.987], [4.001, 2.322, 18.291], [8.915, 8.198, 16.598]]}, "run_times": ["melt and quench of 2 cells with the learned potential PET-MAD, 64 runs (174 atoms): 3,039 to 5,379 s each on 4 vCPUs (AMD EPYC).", "r²SCAN relaxation, 127 runs (174 atoms): 98 to 826 s each on 16 vCPUs (AMD EPYC, Intel Xeon).", "HSE06 single point, 4 runs (174 atoms): 584 to 919 s each on 16 vCPUs (AMD EPYC, Intel Xeon)."]}